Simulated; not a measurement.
{"title": "The residual resistivity of Cu (fcc) with I on sites of Cu, 5.8 for each 100 of all its sites", "composition, at.%": {"Cu": 94.2, "I": 5.8}, "the perfect crystal": "Cu (fcc), Fm-3m (225)", "series": ["The residual resistivity of Cu (fcc) with I on sites of Cu", "The residual resistivity of Cu (fcc) with defects, about 6 for each 100 of all the crystal's sites", "The residual resistivity of metals with I on sites of the host, about 6 for each 100 of all the crystal's sites"], "method": "The Kubo–Greenwood formula, summed by our own script on the levels and velocities of plane-wave PAW DFT in VASP 6.6.1, in r²SCAN, PBEsol and LDA, all on structures that PBEsol relaxed at 400 eV on 2×2×2 k-points. Each method has one self-consistent run on each cell, on 8 other inequivalent k-points, at 400 eV, with a Gaussian smearing of 0.1 eV and the PBE PAW datasets Cu and I. The runs have no spin, and no moments were tried. A periodic cell conducts perfectly by itself, so each one's conductivity, as a mean over directions, was summed with an added scattering rate η of 0.1 to 0.5 eV (a Lorentzian's half width), and fitted to 1/(ρ + aη) + cη. The result is the cells' mean ρ, and the extrapolation is our own. The atoms are at rest, so it leaves out phonons, as well as grain boundaries, surfaces, spin–orbit coupling and localisation beyond the cell.", "structures found by": "Three supercells of different shapes each had 208 Cu sites. In each, 12 random Cu atoms were replaced by I. Each cell was shaken and relaxed on the learned potential PET-MAD, and PBEsol then relaxed its atoms and its cell. The disorder is frozen in, and wasn't annealed. We didn't calculate whether the crystal would hold so much, or would hold it in this form, so a real film may instead have other defects, clusters or a second phase.", "our tests": "We compared about 680 of our results with about 3 defects for each 100 sites, in PBEsol, with the dilute limit by another method and program, which they needn't match exactly. In hosts with ample carriers, about 530 defects with no spin gave a median of 0.99 times that limit, with four fifths between 0.78 and 1.22 times, and all between 0.3 and 2.5. Another 70 weak scatterers, whose limit is under 5 µΩ·cm, gave 0.8 to 2.3 times, and 34 that were run with spin 0.2 to 1.9. In semimetals and other hosts with few carriers, 46 gave 0.1 to 3.3 times. That leaves out the cases that we call unresolved and ten whose guests lay in another place, and no larger amount was compared. The functionals share these errors, so their spread is no bound on them.", "lab check": "This method narrowly passed its lab check on crystals. r²SCAN (or PBEsol, for three with moments) was off by a factor of 1.32 on average, where our limit for passing is 1.35, against the measured residual resistivities of 21 crystals with 2 to 26% of vacancies or solutes. It gave 0.6 to 1.3 times the measured value, but 3.5 times for one nitride whose perfect crystal is unstable. It put in the right order all ten pairs that differ only in amount, and whose measured values differ by over 20%. None had interstitials or exchanged atoms, and none was of NiAl, TiN, Ru, Mo, Rh or Ir.", "doubts": ["Some of these results are doubtful; see the notes after them."], "results": {"r²SCAN": {"the residual resistivity, in µΩ·cm": 50.7, "the same from each cell alone, µΩ·cm": [53.3, 50.5, 48.4], "the same from η of 0.2 to 0.6 eV, µΩ·cm": 52.8, "the same for the perfect crystal, which should give zero, µΩ·cm": 0.0, "states at the Fermi level, per eV and atom": 0.27, "the perfect crystal's states there": 0.29}, "PBEsol": {"the residual resistivity, in µΩ·cm": 48.4, "the same from each cell alone, µΩ·cm": [51.0, 48.1, 46.1], "the same from η of 0.2 to 0.6 eV, µΩ·cm": 50.5, "the same for the perfect crystal, which should give zero, µΩ·cm": 0.0, "states at the Fermi level, per eV and atom": 0.29, "the perfect crystal's states there": 0.31}, "LDA": {"the residual resistivity, in µΩ·cm": 48.0, "the same from each cell alone, µΩ·cm": [50.4, 47.7, 45.8], "the same from η of 0.2 to 0.6 eV, µΩ·cm": 50.0, "the same for the perfect crystal, which should give zero, µΩ·cm": 0.0, "states at the Fermi level, per eV and atom": 0.29, "the perfect crystal's states there": 0.31}}, "the methods' range, as % of their mean": 6, "the resistivity over the number of defects for each 100 of all the sites, µΩ·cm": {"r²SCAN": 8.8, "PBEsol": 8.4, "LDA": 8.3}, "each element's rough share of the states at the Fermi level within the atoms' spheres, in r²SCAN, %": {"Cu": 95, "I": 5}, "the relaxed cells, in PBEsol": {"density, g/cm³": 9.02, "the perfect crystal's density, g/cm³": 9.37, "swelling over the perfect crystal with as many sites, % by volume (unsure by 0.5 points or more)": 9.8, "the largest principal strain of any cell against the perfect crystal, at equal volumes, % (unsure by up to 2 points)": 7.2, "rms move of the atoms from their sites, Å": 0.5, "shortest and typical distance from an atom of the first element to the nearest of the second, Å": {"I–I": [3.08, 3.42], "I–Cu": [2.49, 2.58], "Cu–Cu": [2.29, 2.45]}}, "the first cell": {"vectors, Å": [[3.69, -8.917, 9.145], [3.152, -7.68, -11.306], [12.707, 5.8, 0.533]], "atoms, Å": [["Cu", 15.6, -3.9, -9.15], ["Cu", 15.63, -5.71, -7.32], ["Cu", 15.65, -7.46, -5.51], ["Cu", 14.01, -11.14, -3.6], ["Cu", 15.63, -9.21, -3.69], ["Cu", 17.37, -7.48, -3.71], ["Cu", 13.82, -13.14, -2.02], ["Cu", 17.47, -9.13, -1.84], ["Cu", 10.32, -5.81, -9.3], ["Cu", 12.19, -4.12, -9.2], ["Cu", 13.93, -2.15, -9.07], ["Cu", 4.91, -1.63, 3.35], ["Cu", 10.33, -7.58, -7.5], ["Cu", 12.1, -5.8, -7.4], ["Cu", 13.82, -3.95, -7.33], ["Cu", 8.16, -11.46, -5.8], ["Cu", 10.16, -8.9, -5.04], ["Cu", 12.08, -7.53, -5.61], ["Cu", 13.8, -5.71, -5.54], ["Cu", 15.52, -3.93, -5.48], ["Cu", 8.29, -13.17, -4.03], ["Cu", 9.98, -11.27, -3.9], ["Cu", 11.99, -9.28, -3.56], ["Cu", 13.75, -7.46, -3.77], ["Cu", 15.55, -5.74, -3.65], ["Cu", 8.24, -14.93, -2.29], ["Cu", 10.07, -13.19, -2.21], ["Cu", 12.13, -11.33, -1.99], ["Cu", 13.67, -9.12, -1.99], ["Cu", 16.75, -6.63, -1.52], ["Cu", 9.96, -3.35, -8.83], ["Cu", 16.83, -8.71, 0.6], ["Cu", 5.7, -12.57, 0.06], ["Cu", 4.51, -7.81, -9.61], ["Cu", 6.19, -6.04, -9.56], ["Cu", 8.12, -4.65, -9.44], ["Cu", 4.58, -9.64, -7.8], ["Cu", 6.2, -7.73, -7.79], ["Cu", 9.75, -5.17, -7.05], ["Cu", 11.42, -3.43, -6.82], ["Cu", 13.03, -1.55, -6.78], ["Cu", 14.73, 0.34, -6.72], ["Cu", 17.36, -5.68, -5.49], ["Cu", 6.4, -9.7, -6.17], ["Cu", 11.25, -5.23, -5.07], ["Cu", 13.01, -3.36, -4.99], ["Cu", 14.74, -1.59, -4.97], ["Cu", 6.36, -11.57, -4.13], ["Cu", 7.99, -9.69, -4.12], ["Cu", 11.07, -7.03, -3.33], ["Cu", 12.94, -5.15, -3.25], ["Cu", 14.72, -3.38, -3.2], ["Cu", 6.42, -13.18, -2.3], ["Cu", 8.1, -11.33, -2.27], ["Cu", 9.7, -9.09, -2.62], ["Cu", 12.72, -6.85, -1.53], ["Cu", 14.68, -5.06, -1.42], ["Cu", 16.46, -3.34, -1.22], ["Cu", 6.47, -14.95, -0.5], ["Cu", 8.12, -13.15, -0.45], ["Cu", 11.45, -8.87, -1.01], ["Cu", 16.53, -5.05, 0.53], ["Cu", 14.83, -8.7, 2.35], ["Cu", 16.54, -6.82, 2.36], ["Cu", 15.5, -2.07, -7.26], ["Cu", 4.43, -5.97, -7.79], ["Cu", 4.43, -7.81, -6.01], ["Cu", 6.03, -5.96, -5.88], ["Cu", 9.4, -3.47, -5.18], ["Cu", 11.12, -1.63, -5.1], ["Cu", 12.75, 0.28, -5.07], ["Cu", 7.64, -7.12, -3.31], ["Cu", 9.3, -5.26, -3.38], ["Cu", 11.02, -3.44, -3.34], ["Cu", 12.73, -1.66, -3.19], ["Cu", 5.76, -10.78, -1.66], ["Cu", 7.48, -8.91, -1.59], ["Cu", 9.28, -6.99, -1.49], ["Cu", 10.98, -5.18, -1.52], ["Cu", 12.75, -3.43, -1.45], ["Cu", 14.56, -1.78, -1.37], ["Cu", 7.4, -10.71, 0.2], ["Cu", 9.21, -8.74, 0.25], ["Cu", 10.96, -6.9, 0.36], ["Cu", 12.72, -5.12, 0.38], ["Cu", 14.56, -3.39, 0.47], ["Cu", 7.41, -12.5, 1.94], ["Cu", 9.11, -10.58, 2.11], ["Cu", 10.89, -8.68, 2.14], ["Cu", 12.75, -6.88, 2.22], ["Cu", 14.58, -5.11, 2.25], ["Cu", 16.35, -3.28, 2.29], ["Cu", 12.82, -8.78, 3.92], ["Cu", 14.57, -6.87, 4.03], ["Cu", 16.33, -5.02, 4.09], ["Cu", 3.77, -5.4, -5.45], ["Cu", 5.41, -3.52, -5.26], ["Cu", 7.31, -1.69, -5.26], ["Cu", 3.76, -7.19, -3.54], ["Cu", 5.62, -5.38, -3.53], ["Cu", 7.39, -3.66, -3.62], ["Cu", 9.19, -1.68, -3.51], ["Cu", 10.85, 0.19, -3.39], ["Cu", 12.55, 2.18, -3.26], ["Cu", 5.62, -7.18, -1.72], ["Cu", 7.36, -5.31, -1.67], ["Cu", 9.16, -3.52, -1.6], ["Cu", 10.86, -1.68, -1.53], ["Cu", 12.4, 0.22, -1.48], ["Cu", 5.59, -9.0, 0.07], ["Cu", 7.32, -7.11, 0.14], ["Cu", 9.06, -5.21, 0.26], ["Cu", 10.85, -3.45, 0.29], ["Cu", 12.59, -1.69, 0.32], ["Cu", 5.53, -10.75, 1.85], ["Cu", 7.3, -8.89, 1.94], ["Cu", 9.06, -7.03, 2.02], ["Cu", 10.88, -5.19, 2.12], ["Cu", 12.68, -3.4, 2.15], ["Cu", 14.44, -1.63, 2.28], ["Cu", 7.27, -10.68, 3.73], ["Cu", 9.09, -8.82, 3.81], ["Cu", 10.92, -6.97, 3.89], ["Cu", 12.7, -5.15, 3.97], ["Cu", 14.44, -3.35, 4.04], ["Cu", 12.72, -6.98, 5.73], ["Cu", 14.42, -5.07, 5.84], ["Cu", 16.19, -3.25, 5.88], ["Cu", 5.56, -12.46, 3.62], ["Cu", 3.69, -3.49, -3.54], ["Cu", 5.35, -1.68, -3.64], ["Cu", 7.24, 0.18, -3.6], ["Cu", 3.88, -5.44, -1.79], ["Cu", 5.43, -3.59, -1.75], ["Cu", 9.12, 0.2, -1.6], ["Cu", 10.76, 2.05, -1.54], ["Cu", 12.48, 3.93, -1.46], ["Cu", 3.76, -7.36, -0.04], ["Cu", 5.5, -5.39, 0.07], ["Cu", 7.21, -3.55, 0.23], ["Cu", 9.08, -1.66, 0.31], ["Cu", 10.77, 0.16, 0.32], ["Cu", 12.48, 2.09, 0.29], ["Cu", 5.42, -7.22, 1.84], ["Cu", 7.2, -5.38, 1.94], ["Cu", 9.04, -3.45, 2.03], ["Cu", 10.83, -1.65, 2.1], ["Cu", 12.51, 0.18, 2.21], ["Cu", 5.4, -8.97, 3.62], ["Cu", 7.18, -7.14, 3.73], ["Cu", 9.04, -5.36, 3.79], ["Cu", 10.85, -3.43, 3.86], ["Cu", 12.57, -1.61, 3.98], ["Cu", 14.32, 0.22, 4.02], ["Cu", 5.38, -10.69, 5.4], ["Cu", 7.16, -8.9, 5.49], ["Cu", 8.98, -7.08, 5.59], ["Cu", 10.89, -5.3, 5.73], ["Cu", 12.58, -3.39, 5.81], ["Cu", 14.3, -1.57, 5.83], ["Cu", 10.82, -7.06, 7.44], ["Cu", 12.6, -5.22, 7.58], ["Cu", 14.32, -3.31, 7.64], ["Cu", 1.7, -3.41, -1.92], ["Cu", 3.51, -1.72, -1.83], ["Cu", 5.21, 0.11, -1.83], ["Cu", 3.57, -3.49, -0.11], ["Cu", 5.2, -1.58, 0.22], ["Cu", 7.14, 0.26, 0.2], ["Cu", 8.99, 1.93, 0.21], ["Cu", 10.7, 3.79, 0.28], ["Cu", 3.58, -5.52, 1.8], ["Cu", 5.15, -3.59, 1.7], ["Cu", 7.1, -1.5, 1.87], ["Cu", 8.98, 0.16, 2.04], ["Cu", 10.78, 1.92, 2.11], ["Cu", 3.47, -7.32, 3.55], ["Cu", 5.22, -5.54, 3.65], ["Cu", 9.04, -1.55, 3.81], ["Cu", 10.76, 0.17, 3.94], ["Cu", 5.22, -7.25, 5.44], ["Cu", 6.99, -5.5, 5.59], ["Cu", 10.82, -1.56, 5.79], ["Cu", 5.25, -9.0, 7.23], ["Cu", 7.01, -7.21, 7.31], ["Cu", 8.85, -5.43, 7.51], ["Cu", 1.55, -1.83, -0.11], ["Cu", 3.3, -0.02, -0.03], ["Cu", 5.12, 1.69, -0.04], ["Cu", 1.57, -3.67, 1.72], ["Cu", 3.21, -1.81, 1.7], ["Cu", 5.17, 0.31, 1.93], ["Cu", 3.33, -3.74, 3.48], ["Cu", 3.33, -5.56, 5.32], ["Cu", 3.36, -7.3, 7.15], ["Cu", 16.09, -3.27, 9.48], ["I", 15.46, -10.65, -1.16], ["I", 8.25, -7.37, -5.89], ["I", 10.04, -11.19, -0.43], ["I", 14.7, -7.25, 0.07], ["I", 12.9, -10.01, 1.25], ["I", 7.45, -4.03, -6.87], ["I", 5.44, -9.1, -3.84], ["I", 14.52, 0.38, -3.15], ["I", 14.48, 0.26, 0.39], ["I", 7.2, -1.65, -1.66], ["I", 6.76, -3.31, 3.7], ["I", 9.0, -3.45, 5.84]]}, "notes_on_the_results": {"doubts": ["In the relaxation up to 38% of a cell's atoms on sites moved by over 0.6 Å, so the lattice has partly rebuilt itself, and the name says only how it began.", "A cell changed its shape by 7%, which a film's surroundings might not allow.", "A relaxation stopped early, with forces of up to 0.28 eV/Å and pressures of up to 1.2 GPa."]}, "run_times": ["relaxations with the learned potential PET-MAD, and not DFT, 4 runs (208 atoms): 42 to 215 s each on 4 vCPUs (AMD EPYC).", "PBEsol relaxation, in VASP, 10 runs (208 atoms): 903 to 10,342 s each on 32 vCPUs (AMD EPYC, Intel Xeon).", "r²SCAN single point with optical matrix elements, in VASP, 6 runs (208 atoms): 2,275 to 6,182 s each on 32 vCPUs (AMD EPYC, Intel Xeon).", "PBEsol single point with optical matrix elements, in VASP, 6 runs (208 atoms): 2,152 to 4,433 s each on 32 vCPUs (AMD EPYC, Intel Xeon).", "LDA single point with optical matrix elements, in VASP, 6 runs (208 atoms): 2,284 to 3,702 s each on 32 vCPUs (AMD EPYC, Intel Xeon)."]}